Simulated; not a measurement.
{"formula": "Na2TiGeO5", "space_group": "P4/nmm", "property": "Seebeck coefficient against doping and temperature", "of": {"carriers": "electrons"}, "method": {"name": "Boltzmann equation at a constant relaxation time, on HSE06's bands with spin–orbit coupling, as our own script fitted them to its levels and r²SCAN's", "program": "The DFT code and BoltzTraP2 26.3.1", "known_error": "In our only tests with gaps over 1 eV in r²SCAN, on three oxides and TiCoSb, whose gaps reach 2.2 eV, it fell short of all 14 measured coefficients, typically by a third."}, "notes": ["BoltzTraP2 interpolated the bands from 84 k-points that symmetry leaves distinct, and misses further points near the edges by about 1 meV.", "Each mass is that of one parabolic band with as many electrons and the same conductivity or Seebeck coefficient.", "The values without an axis are for grains of all orientations side by side.", "While one sign of carrier conducts, the coefficient depends on how the relaxation time changes with energy, and not on its length. The second set of values has scattering in proportion to the density of states, which in doped crystals missed measurements by more, nearly always falling short, and sometimes had the wrong sign.", "Doping only moves the Fermi level in the static crystal's bands, which is crude at 10²¹ per cm³. Phonon drag and polarons are left out, and whether the crystal can be so doped or so heated isn't calculated.", "The remaining notes are on the crystal's structure and ground state.", "In a wide-gap oxide of Ti, V, Nb, Ta, Mo or W, the gap in r²SCAN is typically 0 to 15% below the measured edge of absorption, by our tests."], "caution": "Some of these results are doubtful; see the notes after them.", "structure": {"origin_choice": 2, "cell": {"a": 6.643, "c": 5.139}, "sites": [["Na", "4d", 0, 0, 0], ["Ti", "2c", 0.25, 0.25, 0.4272], ["Ge", "2b", 0.75, 0.25, 0.5], ["O", "2c", 0.25, 0.25, 0.7591], ["O", "8i", 0.25, 0.534, 0.3047]], "relaxed_in": "r²SCAN", "starting_structure": "a measured one from the Crystallography Open Database"}, "values": {"net_doping_per_cm3": [1e+18, 1e+19, 1e+20, 1e+21], "seebeck_coefficient_microvolt_per_K": {"300 K": [-711, -513, -318, -142], "600 K": [-794, -596, -398, -203], "900 K": [-831, -633, -435, -238]}, "seebeck_coefficient_with_scattering_by_density_of_states_microvolt_per_K": {"300 K": [-634, -436, -242, -74], "600 K": [-740, -542, -344, -158], "900 K": [-803, -605, -407, -216]}, "seebeck_coefficient_by_axis_microvolt_per_K": {"a": {"300 K": [-715, -517, -322, -146], "600 K": [-796, -598, -400, -205], "900 K": [-829, -631, -433, -235]}, "c": {"300 K": [-660, -461, -264, -76], "600 K": [-753, -556, -358, -171], "900 K": [-870, -672, -475, -295]}}, "conductivity_over_relaxation_time_1e18_per_ohm_m_s": {"300 K": [0.0082, 0.082, 0.8, 6.8], "600 K": [0.0051, 0.051, 0.51, 4.6], "900 K": [0.0037, 0.037, 0.37, 3.4]}, "conductivity_over_relaxation_time_by_axis_1e18_per_ohm_m_s": {"a": {"300 K": [0.011, 0.11, 1.1, 9.6], "600 K": [0.0073, 0.073, 0.72, 6.6], "900 K": [0.0053, 0.053, 0.52, 4.9]}, "c": {"300 K": [0.0019, 0.019, 0.18, 1.1], "600 K": [0.00078, 0.0077, 0.075, 0.59], "900 K": [0.00054, 0.0054, 0.054, 0.49]}}, "fermi_level_above_the_conduction_band_bottom_eV": {"300 K": [-0.15, -0.09, -0.03, 0.05], "600 K": [-0.37, -0.25, -0.13, 0.0], "900 K": [-0.61, -0.43, -0.25, -0.06]}, "conductivity_mass_in_electron_masses": {"300 K": [3.4, 3.5, 3.5, 4.1], "600 K": [5.5, 5.5, 5.6, 6.2], "900 K": [7.6, 7.6, 7.7, 8.2]}, "seebeck_mass_in_electron_masses": {"300 K": [5.4, 5.4, 5.4, 5.7], "600 K": [5.1, 5.1, 5.1, 4.9], "900 K": [4.6, 4.6, 4.6, 4.4]}, "highest_power_factor_over_relaxation_time_1e10_W_per_m_K2_s": {"300 K": 14, "600 K": 19, "900 K": 19}, "doping_at_that_power_factor_per_cm3": {"300 K": 8e+20, "600 K": 1e+21, "900 K": 1e+21}, "seebeck_coefficient_at_that_power_factor_microvolt_per_K": {"300 K": -158, "600 K": -203, "900 K": -238}, "gap_of_these_bands_eV": 5.33}, "ground_state": {"method": "r²SCAN", "program": "dft", "energy_above_hull_meV_per_atom": 0, "magnetic_order": "none"}, "notes_on_the_results": {"notes": ["The bands are r²SCAN's, corrected by a fit to HSE06's own levels at 37 k-points. Near the edges the fit misses a point that is left out of it by about 2 meV, on average.", "The bands have a gap of 5.33 eV, against a gap of 3.86 eV in r²SCAN with spin–orbit coupling.", "Within 0.3 eV of their bottom, the conduction bands have minima at M (one valley, shared by 2 bands) and at M (one valley, shared by 2 bands, 0.27 eV higher). Valleys with a barrier of under 15 meV between them count as one.", "The highest power factor is sought among the dopings of 10¹⁷ to 10²¹ per cm³ that give the coefficient the carriers' own sign, and leave the Fermi level within 0.5 eV of the gap. At 600 and 900 K it is still rising at one of those limits."]}, "run_times": {"this_property": ["r²SCAN+SOC single point with band energies, 4 runs (18 atoms, 48 k-points): from 9 s (bands at 7 k-points) to 34 s (bands at 95 k-points) on 16 vCPUs (AMD EPYC), summing to 70 s.", "Gaussian-process model of a hybrid's correction to the bands, 3 runs: 1 to 2 s each on 4 vCPUs (AMD EPYC), summing to 5 s.", "HSE06+SOC single point with band energies, 2 runs (18 atoms, 16 k-points, light settings): 1.9 min (bands at 12 k-points) and 2.1 min (bands at 18 k-points) on 16 vCPUs (AMD EPYC).", "BoltzTraP2, band interpolation and Boltzmann transport (18 atoms, 17 bands, 84 irreducible k-points): 5 s on 4 vCPUs (AMD EPYC).", "BoltzTraP2, band interpolation and search for valleys (18 atoms, 17 bands, 84 irreducible k-points): 2 s on 4 vCPUs (AMD EPYC).", "Together these used 83 vCPU-minutes."]}}